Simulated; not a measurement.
{"formula": "Fe2B", "space_group": "Fddd", "property": "Bader charges", "method": {"name": "r²SCAN, with Bader's analysis of the density", "program": "our DFT code", "known_error": "In our tests on over 100 crystals, our DFT code's and VASP's mean charges of an element differed by 0.01 e in the median, and by about 0.3 e at most, in perchlorates, where our DFT code's match a calculation with all the electrons."}, "notes": ["A Bader charge is not an oxidation state: in a salt it's usually smaller, and in an alloy it also counts how the atoms share the space.", "Our own script averages the atoms' charges, and gives any maximum of the density on a bond between two like atoms of a non-metal or metalloid to those atoms.", "Electrons between the atoms, as in an electride, count as an atom's unless the density has a maximum there.", "The remaining notes are on the crystal's structure and ground state.", "r²SCAN puts the magnetic metals Cr, Fe and Co too low in energy beside many of their compounds, so one that has been made can seem unstable, most of all where that element is among its competing phases.", "r²SCAN can give a metal moments that are too large, or that the real one lacks, and can choose the wrong order."], "structure": {"origin_choice": 2, "cell": {"a": 4.178, "b": 7.263, "c": 14.507}, "sites": [["Fe", "16f", 0.125, 0.2912, 0.125], ["Fe", "16g", 0.125, 0.125, 0.5418], ["B", "16g", 0.125, 0.125, -0.0001]], "relaxed_in": "r²SCAN", "starting_structure": "a calculated one from the Alexandria database"}, "values": {"mean_charges_e": {"Fe": 0.35, "B": -0.7}, "mean_basin_volumes_Å3": {"Fe": 9.7, "B": 8.1}}, "ground_state": {"method": "r²SCAN", "program": "our DFT code", "energy_above_hull_meV_per_atom": 6, "magnetic_order": "ferromagnetic"}, "notes_on_the_results": {"notes": ["The remaining notes are on the crystal's structure and ground state.", "The crystal lies 6 meV per atom above another structure of this formula, a measured one (COD 1511153) in space group I4/mcm."]}, "run_times": {"this_property": ["Our DFT code, r²SCAN single point with Bader charges (12 atoms, 768 k-points, spin-polarised): 40 s on 16 vCPUs (AMD EPYC)."]}}